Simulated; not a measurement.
{"formula": "Ca9O2F14", "space_group": "P-3", "property": "band gap under pressure", "method": {"name": "r²SCAN, from cells of slightly less and more volume with the shape and atoms relaxed, at 0 K", "program": "dft", "known_error": "In our tests of r²SCAN on nine mostly stiff crystals without moments, the gap's dE/d ln V was on average 1.0 eV from the measured one and its dE/dP 7 meV per GPa, though a soft crystal's error per GPa can be many times that."}, "notes": ["The remaining notes are on the crystal's structure and ground state.", "The gap of a halide in r²SCAN is typically 25 to 35% too narrow, by our tests."], "values": {"gap_slope_with_pressure_meV_per_GPa": 37.5, "gap_slope_with_log_volume_eV": -3.04, "least_direct_gap_slope_with_log_volume_eV": -3.04, "hydrostatic_bulk_modulus_GPa": 81.0}, "structure": {"cell": {"a": 6.71, "c": 9.316}, "sites": [["Ca", "1a", 0, 0, 0], ["Ca", "2d", "1/3", "2/3", 0.0259], ["Ca", "6g", 0.0464, 0.3489, 0.3385], ["O", "2d", "1/3", "2/3", 0.2572], ["F", "2c", 0, 0, 0.2553], ["F", "6g", 0.043, 0.6878, 0.9088], ["F", "6g", 0.0613, 0.3761, 0.5901]], "relaxed_in": "r²SCAN", "starting_structure": "a calculated one from the Alexandria database"}, "ground_state": {"method": "r²SCAN", "program": "dft", "energy_above_hull_meV_per_atom": 44, "band_gap_eV": 5.08, "magnetic_order": "none"}, "notes_on_the_results": {"notes": ["With 2% less and more volume (steps of 0.02 in ln V), and the shape and atoms relaxed, the pressure changes by +1.69 and −1.55 GPa, which is a bulk modulus of 81.0 GPa. Each 1% of volume changes a by 0.32% and c by 0.36%.", "The r²SCAN gap changes by +61 meV when squeezed and by −60 meV when stretched, so dE/d ln V is −3.04 eV and dE/dP is 37.5 meV per GPa.", "The gap stays direct, so the least direct gap has nearly the same slope."]}, "run_times": {"this_property": ["r²SCAN relaxation in a fixed cell, 5 runs (25 atoms, 150 k-points): from 12 s (1 step) to 24 s (4 steps) on 16 vCPUs (AMD EPYC), summing to 86 s.", "r²SCAN single point with band energies, 2 runs (25 atoms, 24 k-points, bands at 16 k-points): 15 to 16 s each on 4 vCPUs (AMD EPYC).", "r²SCAN single point with band energies (25 atoms, 24 k-points, bands at 20 k-points): 9 s on 16 vCPUs (AMD EPYC).", "Together these used 27 vCPU-minutes."]}}